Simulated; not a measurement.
{"formula": "LaRhS", "space_group": "P-6m2", "property": "plasma frequency and Fermi velocity", "method": {"name": "r²SCAN", "program": "The DFT code and BoltzTraP2 26.3.1", "known_error": "In our tests on 28 metals, its plasma frequencies missed the measured ones by 13% in the median and were mostly too high, most of all in the magnets Fe and FeSn, at 1.7 and 2.6 times the measured."}, "notes": ["BoltzTraP2 interpolated the bands from 1116 irreducible k-points. The sums over the Fermi surface are at 300 K, without spin–orbit coupling. The plasma frequency is Drude's, unscreened. All electrons are taken to have one mean free path λ, which isn't calculated. Correlations that make electrons heavier are left out."], "caution": "Some of these results are doubtful; see the notes after them.", "structure": {"cell": {"a": 4.228, "c": 3.849}, "sites": [["La", "1a", 0, 0, 0], ["Rh", "1d", "1/3", "2/3", 0.5], ["S", "1f", "2/3", "1/3", 0.5]], "relaxed_in": "r²SCAN", "starting_structure": "a calculated one from the Alexandria database"}, "values": {"plasma_frequency_eV": 1.34, "rms_fermi_velocity_1e5_m_per_s": 3.96, "resistivity_times_mean_free_path_1e-16_ohm_m2": 113, "lowest_plasma_frequency_eV": 0.95, "highest_plasma_frequency_eV": 1.5, "resistivity_times_mean_free_path_along_best_axis_1e-16_ohm_m2": 91.5, "resistivity_times_mean_free_path_along_worst_axis_1e-16_ohm_m2": 210}, "ground_state": {"method": "r²SCAN", "program": "dft", "energy_above_hull_meV_per_atom": 112, "magnetic_order": "none"}, "notes_on_the_results": {"notes": ["The plasma frequency is 1.50 eV in the ab plane and 0.95 along c, with a root mean square of 1.34. On their own k-mesh, these sums have 0.088 states per eV and atom at the Fermi level.", "The resistivity times λ is 91.5 × 10⁻¹⁶ Ω m² in the ab plane and 210 along c, with a harmonic mean of 113.", "In this method it has few carriers, whose number rests on a slight overlap of the bands, so these figures are only rough.", "The remaining notes are on the crystal's structure and ground state.", "The crystal's relaxation began in space group P3m1 with 3 atoms in the primitive cell, and ended within 0.03 Å of the higher symmetry of space group P-6m2."]}, "run_times": {"this_property": ["r²SCAN single point with band energies, 5 runs (3 atoms, 810 k-points): from 11 s (bands at 162 k-points) to 28 s (bands at 1,116 k-points) on 4 vCPUs (Intel Xeon), summing to 78 s.", "BoltzTraP2, band interpolation and Boltzmann transport, 3 runs (3 atoms, 3 bands): from 4 s (162 irreducible k-points) to 13 s (1,116 irreducible k-points) on 4 vCPUs (AMD EPYC), summing to 21 s.", "Together these used 6.6 vCPU-minutes."]}}